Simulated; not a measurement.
{"formula": "GdScCCl2", "space_group": "P3m1", "property": "magnetic ordering temperature, exchange couplings and magnons", "method": {"name": "r²SCAN+rVV10 fit to collinear orders' energies, with a classical Monte Carlo", "program": "The DFT code and UppASD 6.0.2", "known_error": "Our tests had too few crystals with such spins to give its error."}, "notes": ["These values belong to the calculated collinear order, which may well not be the real one, and another order would have others.", "The couplings are from the energies of collinear orders, with the relaxed crystal held. 14 runs were made, in cells of up to 20 atoms. The k-meshes have 48 to 144 points.", "The Curie–Weiss temperature is much rougher than an ordering temperature, and can have the wrong sign where couplings compete.", "A coupling's neighbours are the number of such pairs that an atom of its first site has, on average.", "With the same couplings, quantum spins S would have mean-field and Curie–Weiss temperatures (S + 1)/S times as large as these classical ones.", "The model leaves out the spins' dipolar energy, which matters where they order at a few kelvin.", "The remaining notes are on the crystal's structure and ground state.", "r²SCAN+rVV10 can choose the wrong magnetic order, or give one to a crystal that really has none."], "caution": "Some of these results are doubtful; see the notes after them.", "values": {"curie_temperature_K": 7.5, "mean_field_temperature_K": 17, "curie_weiss_temperature_K": 17, "model_keeps_the_order": true, "magnon_bandwidth_meV": 1.9, "mean_spins_with_what_they_induce_μB": {"Gd": 7.0}, "chief_couplings": [{"pair": "Gd–Gd", "distance_Å": 3.59, "neighbours": 6, "J_meV": 0.77}, {"pair": "Gd–Gd", "distance_Å": 6.21, "neighbours": 6, "J_meV": -0.02}, {"pair": "Gd–Gd", "distance_Å": 7.17, "neighbours": 6, "J_meV": -0.02}]}, "structure": {"cell": {"a": 3.587, "c": 9.064}, "sites": [["Gd", "1a", 0, 0, 0], ["Sc", "1b", "1/3", "2/3", 0.2874], ["C", "1c", "2/3", "1/3", 0.1521], ["Cl", "1a", 0, 0, 0.463], ["Cl", "1b", "1/3", "2/3", 0.7979]], "relaxed_in": "r²SCAN+rVV10", "starting_structure": "a calculated one from the Open Quantum Materials Database"}, "ground_state": {"method": "r²SCAN+rVV10", "program": "dft", "energy_above_hull_meV_per_atom": 46, "magnetic_order": "ferromagnetic", "kind_of_order_is_decided_in_this_method": false}, "notes_on_the_results": {"notes": ["They are fitted to E = −Σ J e·e over pairs of unit vectors, so a positive J favours parallel spins. There are 4 couplings, out to 9.1 Å, which take in those of longer bonds. Of the couplings, 1 is too small to tell from none, and taken as none. The fit misses the energies by 0.03 meV per spin, where those energies span 3.0 meV per spin.", "All of one atom's couplings add up to: Gd +4.37 meV.", "In the model this order is stable against every small turn, so no spiral, canting or other order lies lower.", "In one direction its order has next to no stiffness, since its layers or chains are hardly coupled or since couplings cancel, and a lone layer or chain of such spins never quite orders. So the Monte Carlo's figure is only an estimate: the temperature at which the order spreads across the finite sample that was simulated, or across one of its layers. Whether and where the real crystal orders would depend on its anisotropy and on quantum fluctuations, which are left out.", "The magnons are from linear spin-wave theory without anisotropy, and some spins twist almost freely, at least in one direction, so no stiffness is given for the long waves.", "The remaining notes are on the crystal's structure and ground state.", "The magnetic order is undecided, since the lowest states are too close to rank with confidence.", "The gap depends on the order: in r²SCAN+rVV10 and on the same k-points, another state, with opposed spins and no net moment, has a gap that is 0.05 eV wider.", "At its size, the gap in r²SCAN+rVV10 is typically 20 to 40% too narrow, by our tests, and can be under half the real one."]}, "run_times": {"this_property": ["r²SCAN+rVV10 single point, 12 runs (spin-polarised): from 10 s (10 atoms, 96 k-points) to 32 s (20 atoms, 48 k-points) on 16 vCPUs, summing to 3.8 min.", "r²SCAN+rVV10 single point, 2 runs (10 atoms, 144 k-points, spin-polarised): 21 to 27 s each on 4 vCPUs (Intel Xeon).", "UppASD, classical Heisenberg Monte Carlo temperature scan with the model's ground state and spin waves (1 spin and 9 couplings per cell, supercells of some thousands of spins): 18 s on 16 vCPUs (Intel Xeon).", "Together these used 69 vCPU-minutes."]}}